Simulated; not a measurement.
{"material": "amorphous SiO₂/largely crystalline HfO₂ with an oxide layer of 75% Sr and 25% Sn", "family": "dipole layers between amorphous silica and largely crystalline hafnia", "design": {"dopant": "Sr", "codopant": "Sn", "share": 25}, "added_cations_1e14_per_cm2": {"Sn": 1.81, "Sr": 5.44}, "method": "Learned potentials made this structure. NEP89 quenched the two films, and PET-MAD relaxed them, and then, with every mass set to 25 u, melted the middle of the stack at 5000 K, held it at 3200 K for 4.5 ps, cooled it to 1400 K in 9 ps and then to 100 K, and relaxed it. r²SCAN at 500 eV (PAW, Γ point, dipole correction) then relaxed it for up to 12 steps, towards 0.12 eV/Å. Atoms tagged 0 stayed where the potentials put them, and those tagged 2 moved as one body. The undoped stacks' and crystalline oxides' values were calculated beforehand in the DFT code, with the same PAW files. A threshold shift is the vacuum step of a blank, which is the same stack with a layer of HfO₂, less this stack's.", "check_against_measurements": "This method missed its check: for six elements, differences between mean shifts were 0.32 V off, where 0.25 was allowed and predicting no change gives 0.44. That supports a large change's direction, and not its size. The other quantities are unchecked. No measured shift was compared for Sn. Measured with Sr alone, in other stacks: the most negative of five caps of unknown dose (Kirsch et al., Applied Physics Letters, 2008), whose shifts were 0.25 to 0.6 V in size (Sivasubramani et al., VLSI Symposium 2007).", "limits": "There is no silicon channel, gate metal or fixed charge, and the layer was put at the interface by hand. The potentials have no explicit long-range electrostatics. PET-MAD's energies favour large dipoles more than r²SCAN's do, so it probably exaggerates differences between layers. The slab's free faces can set its gap. The melt's height is fixed by an assumed volume for each oxide, which the added thickness mostly repeats.", "note": "This is one small glass. Its step scatters from glass to glass by 0.6 to 1.2 V, depending on the layer, so only the mean of many is a prediction. A state's shares are as the DFT code divides it among the atoms, and another division would give other shares.", "zero_of_the_shifts": "The blank only adds HfO₂ to HfO₂, which should shift nothing, yet its vacuum step lies 0.26 ± 0.05 V from that of the stack with no layer, for an unknown cause. So the zero of these shifts is unsure by about that much, and those from the blank were mostly more negative than the measured ones.", "threshold_shift_of_all_cells_V": {"mean": -0.89, "standard_error": 0.088, "cells": 121, "mean_from_the_stack_with_no_layer": -0.623}, "r2SCAN": {"vacuum_step_hafnia_less_silica_eV": -0.235, "slab_gap_eV": 3.625, "highest_filled_state_shares": {"Si": 0.0, "O": 0.95, "Hf": 0.05, "Sr": 0.0, "Sn": 0.0}, "lowest_empty_state_shares": {"Si": 0.08, "O": 0.59, "Hf": 0.08, "Sr": 0.07, "Sn": 0.18}, "threshold_shift_V": -0.726, "largest_force_left_eV_per_angstrom": 0.195, "dopants": {"Sn": {"effective_coordination_number": 5.03, "oxygen_bond_angstrom": 2.035, "share_of_its_oxygens_on_Si": 0.45, "share_of_its_oxygens_on_Hf": 0.55}, "Sr": {"effective_coordination_number": 5.22, "oxygen_bond_angstrom": 2.531, "share_of_its_oxygens_on_Si": 0.45, "share_of_its_oxygens_on_Hf": 0.59}}, "Si_O_Si_bridges": 42, "oxygens_on_one_Si": 12, "O_O_bonds": 0}, "structure_from_the_learned_potentials": {"cell_angstrom": [10.5, 10.5, 29.0], "elements": "Si O Si O O Si Si O Si O O O O Si O Si O O O O Si O Si O O Si Si Si O O O O Si O O Si O O O Si O O O Si O Si O O O O O O O Si Si O O O O O O O Si Si Si O Si O O Si O O Hf Hf Hf Hf Hf O O O Hf Hf O Hf Hf O O O O O O Hf O O O O O O Hf Hf O Hf O O O O O O Hf O O O Hf O Hf O Hf Hf O O O O O Hf O Hf O O O O O Hf Hf O Hf Hf O O O O O O O O O Sr O Sr O O O O Sn Sr O Sn Sr Sr O O O Sr", "tags": "111100101001000000000101111000010101001010100010101100110001111111110011222122222111221121121212111112121112121222121121221212121221122121112122111111111111111111", "positions_angstrom": [[6.78, 4.737, 8.955], [2.808, 3.566, 10.62], [9.197, 10.086, 11.191], [1.79, 7.285, 14.989], [0.617, 8.298, 5.701], [5.634, 7.336, 8.382], [3.862, 4.753, 10.245], [6.863, 6.361, 8.831], [1.173, 5.74, 14.82], [8.092, 10.269, 7.777], [0.619, 5.64, 5.837], [4.823, 7.904, 9.648], [3.835, 1.949, 5.211], [0.667, 4.243, 6.667], [4.625, 6.351, 7.556], [8.202, 0.136, 6.183], [4.425, 3.103, 7.452], [7.179, 9.641, 5.371], [0.771, 4.534, 8.265], [8.822, 2.155, 8.412], [4.677, 1.736, 8.291], [5.262, 4.382, 9.484], [8.435, 2.931, 7.045], [2.453, 9.208, 9.893], [6.64, 3.876, 12.673], [4.521, 6.756, 12.618], [2.693, 1.901, 10.654], [1.352, 7.004, 6.297], [7.817, 1.752, 6.06], [5.42, 7.312, 5.209], [9.778, 3.491, 6.345], [10.358, 9.511, 10.173], [3.579, 0.453, 5.854], [7.323, 2.186, 14.718], [2.006, 3.444, 6.234], [3.819, 8.71, 10.625], [9.753, 10.49, 5.703], [1.272, 7.04, 7.93], [3.348, 7.757, 11.915], [5.799, 8.831, 5.776], [4.64, 9.91, 11.315], [2.869, 7.014, 5.748], [10.001, 0.19, 12.43], [7.788, 0.97, 8.826], [6.238, 1.427, 8.615], [0.658, 9.84, 6.199], [7.736, 4.232, 10.165], [2.009, 0.063, 5.644], [0.525, 5.959, 10.474], [0.725, 9.852, 7.808], [8.215, 0.598, 10.321], [5.912, 7.537, 12.385], [3.978, 0.544, 7.432], [3.627, 3.347, 6.057], [0.023, 6.071, 12.023], [1.489, 1.137, 9.79], [5.976, 8.555, 7.369], [4.214, 4.76, 5.458], [7.401, 4.099, 7.568], [2.184, 4.587, 15.271], [4.335, 6.211, 14.096], [4.021, 1.622, 9.759], [7.996, 4.134, 11.735], [1.338, 5.846, 9.059], [7.199, 2.316, 13.156], [4.32, 5.381, 11.678], [1.143, 10.081, 9.368], [9.0, 5.345, 12.137], [4.566, 9.791, 5.293], [4.319, 6.324, 5.953], [8.064, 8.985, 11.623], [2.91, 5.772, 9.438], [6.846, 4.355, 22.259], [9.433, 2.601, 23.357], [4.183, 9.604, 23.35], [8.207, 2.218, 16.576], [9.435, 9.601, 23.355], [8.286, 0.855, 23.783], [5.437, 6.102, 21.774], [2.715, 6.104, 21.97], [1.599, 4.354, 22.261], [5.789, 6.099, 19.524], [2.19, 8.48, 17.49], [0.001, 2.798, 19.575], [9.432, 6.1, 23.357], [5.477, 4.357, 23.734], [10.071, 7.321, 18.154], [1.568, 4.266, 20.143], [0.226, 7.856, 23.723], [6.945, 6.283, 17.992], [8.21, 7.653, 16.069], [1.599, 7.855, 22.254], [10.11, 2.129, 15.646], [8.285, 4.354, 23.785], [8.412, 0.147, 16.608], [0.226, 4.35, 23.731], [4.558, 4.846, 18.456], [1.259, 0.904, 20.119], [0.643, 6.132, 19.448], [4.468, 0.778, 17.187], [9.027, 1.976, 18.592], [6.848, 7.849, 22.255], [3.79, 10.254, 18.827], [2.712, 2.606, 21.973], [6.552, 0.815, 20.139], [6.984, 9.351, 14.159], [6.676, 4.276, 20.135], [0.188, 2.596, 21.775], [0.905, 1.03, 16.585], [7.967, 6.1, 21.963], [6.558, 9.485, 18.138], [5.434, 2.612, 21.774], [6.85, 0.854, 22.255], [2.712, 9.605, 21.962], [0.579, 8.216, 16.471], [5.475, 0.856, 23.722], [7.084, 9.33, 16.153], [5.414, 9.228, 19.665], [8.286, 7.847, 23.783], [0.376, 10.115, 17.976], [7.962, 2.606, 21.969], [3.036, 7.858, 23.78], [6.184, 1.968, 17.509], [4.183, 2.606, 23.36], [1.472, 7.909, 20.156], [1.597, 0.854, 22.256], [2.485, 1.633, 12.225], [3.036, 0.853, 23.781], [0.73, 9.892, 15.344], [0.185, 9.605, 21.77], [5.477, 7.855, 23.726], [8.704, 5.92, 17.238], [5.852, 2.578, 19.478], [3.035, 4.358, 23.791], [4.184, 6.105, 23.359], [1.891, 9.634, 19.245], [5.435, 9.6, 21.767], [6.825, 7.85, 20.224], [5.055, 9.827, 16.066], [4.436, 7.582, 19.178], [0.192, 6.1, 21.776], [9.73, 4.745, 18.986], [0.226, 0.849, 23.729], [7.959, 9.602, 21.973], [10.289, 6.089, 15.65], [3.774, 3.837, 13.645], [8.633, 2.719, 12.304], [0.275, 2.239, 13.296], [1.946, 5.688, 18.009], [1.252, 2.675, 18.001], [2.856, 1.364, 16.208], [0.901, 5.242, 13.169], [2.798, 3.921, 18.487], [8.136, 7.275, 13.627], [6.349, 1.175, 12.459], [6.31, 9.648, 12.35], [3.789, 6.86, 16.649], [1.445, 9.206, 13.096], [8.222, 4.183, 16.531], [3.959, 2.323, 18.91], [10.35, 7.534, 12.575], [8.699, 10.015, 19.2]]}, "structure_after_r2SCAN": {"cell_angstrom": [10.5, 10.5, 29.0], "elements": "Si O Si O O Si Si O Si O O O O Si O Si O O O O Si O Si O O Si Si Si O O O O Si O O Si O O O Si O O O Si O Si O O O O O O O Si Si O O O O O O O Si Si Si O Si O O Si O O Hf Hf Hf Hf Hf O O O Hf Hf O Hf Hf O O O O O O Hf O O O O O O Hf Hf O Hf O O O O O O Hf O O O Hf O Hf O Hf Hf O O O O O Hf O Hf O O O O O Hf Hf O Hf Hf O O O O O O O O O Sr O Sr O O O O Sn Sr O Sn Sr Sr O O O Sr", "tags": "111100101001000000000101111000010101001010100010101100110001111111110011222122222111221121121212111112121112121222121121221212121221122121112122111111111111111111", "positions_angstrom": [[6.783, 4.739, 8.951], [2.747, 3.528, 10.441], [9.181, 10.104, 11.168], [1.722, 7.353, 14.839], [0.617, 8.298, 5.701], [5.634, 7.336, 8.382], [3.836, 4.708, 10.215], [6.863, 6.361, 8.831], [1.169, 5.8, 14.819], [8.092, 10.269, 7.777], [0.619, 5.64, 5.837], [4.8, 7.932, 9.605], [3.835, 1.949, 5.211], [0.667, 4.243, 6.667], [4.625, 6.351, 7.556], [8.202, 0.136, 6.183], [4.425, 3.103, 7.452], [7.179, 9.641, 5.371], [0.771, 4.534, 8.265], [8.822, 2.155, 8.412], [4.677, 1.736, 8.291], [5.274, 4.375, 9.492], [8.435, 2.931, 7.045], [2.388, 9.15, 9.862], [6.559, 3.923, 12.485], [4.499, 6.717, 12.505], [2.702, 1.882, 10.608], [1.352, 7.004, 6.297], [7.817, 1.752, 6.06], [5.42, 7.312, 5.209], [9.778, 3.491, 6.345], [10.317, 9.497, 10.146], [3.579, 0.453, 5.854], [6.812, 2.321, 14.566], [2.006, 3.444, 6.234], [3.752, 8.663, 10.584], [9.753, 10.49, 5.703], [1.272, 7.04, 7.93], [3.29, 7.673, 11.831], [5.799, 8.831, 5.776], [4.505, 9.881, 11.308], [2.869, 7.014, 5.748], [10.008, 0.266, 12.346], [7.788, 0.97, 8.826], [6.238, 1.427, 8.615], [0.658, 9.84, 6.199], [7.806, 4.264, 10.112], [2.009, 0.063, 5.644], [0.566, 5.926, 10.484], [0.725, 9.852, 7.808], [8.196, 0.606, 10.31], [5.881, 7.467, 12.154], [3.978, 0.544, 7.432], [3.627, 3.347, 6.057], [0.067, 6.059, 12.034], [1.491, 1.106, 9.763], [5.976, 8.555, 7.369], [4.214, 4.76, 5.458], [7.401, 4.099, 7.568], [2.221, 4.677, 15.421], [4.367, 6.27, 14.022], [4.048, 1.586, 9.758], [7.995, 4.141, 11.687], [1.354, 5.841, 9.057], [7.029, 2.334, 12.999], [4.233, 5.279, 11.687], [1.113, 10.061, 9.363], [9.065, 5.273, 12.142], [4.566, 9.791, 5.293], [4.319, 6.324, 5.953], [8.045, 9.011, 11.607], [2.932, 5.777, 9.413], [6.601, 4.564, 21.84], [9.188, 2.81, 22.939], [3.938, 9.813, 22.932], [8.006, 2.474, 16.301], [9.19, 9.81, 22.936], [8.041, 1.064, 23.364], [5.192, 6.311, 21.356], [2.47, 6.312, 21.551], [1.354, 4.564, 21.843], [5.524, 6.366, 19.049], [2.098, 8.837, 17.123], [-0.026, 2.933, 19.16], [9.188, 6.309, 22.938], [5.232, 4.566, 23.315], [9.843, 7.58, 17.956], [1.366, 4.485, 19.659], [-0.018, 8.065, 23.305], [6.717, 6.587, 17.508], [8.49, 7.99, 15.814], [1.355, 8.064, 21.835], [9.882, 2.379, 15.24], [8.04, 4.564, 23.367], [8.415, 0.453, 16.1], [-0.019, 4.559, 23.313], [4.242, 5.307, 17.861], [1.044, 1.131, 19.689], [0.406, 6.351, 19.154], [4.198, 1.055, 16.804], [8.947, 2.162, 18.183], [6.604, 8.058, 21.837], [3.725, 10.642, 18.544], [2.467, 2.815, 21.555], [6.307, 1.06, 19.745], [6.683, 9.246, 14.046], [6.335, 4.5, 19.668], [-0.057, 2.806, 21.357], [0.541, 1.123, 16.203], [7.722, 6.309, 21.545], [6.879, 9.624, 17.95], [5.189, 2.821, 21.355], [6.605, 1.063, 21.837], [2.467, 9.814, 21.543], [0.366, 8.314, 16.253], [5.231, 1.065, 23.304], [7.154, 9.532, 15.99], [5.418, 9.554, 19.228], [8.041, 8.056, 23.364], [0.211, 10.246, 17.674], [7.717, 2.815, 21.55], [2.791, 8.067, 23.362], [5.997, 2.16, 17.191], [3.938, 2.815, 22.941], [1.305, 8.139, 19.763], [1.352, 1.063, 21.837], [2.518, 1.637, 12.172], [2.791, 1.062, 23.362], [0.474, 9.938, 15.056], [-0.06, 9.814, 21.351], [5.232, 8.064, 23.308], [8.556, 6.063, 17.008], [5.488, 2.8, 19.116], [2.791, 4.566, 23.372], [3.94, 6.314, 22.941], [1.853, 9.816, 18.844], [5.19, 9.809, 21.348], [6.607, 8.004, 19.845], [5.027, 9.96, 16.081], [4.295, 7.98, 18.744], [-0.053, 6.308, 21.358], [9.47, 5.007, 18.579], [-0.019, 1.058, 23.311], [7.714, 9.81, 21.555], [10.232, 6.089, 15.526], [4.041, 3.89, 13.86], [8.527, 2.695, 12.274], [0.307, 2.404, 13.031], [1.638, 6.15, 17.614], [1.042, 2.912, 17.473], [2.547, 1.396, 15.753], [0.973, 5.245, 13.187], [2.494, 4.34, 17.623], [8.085, 7.284, 13.515], [6.29, 1.146, 12.258], [6.232, 9.624, 12.215], [3.833, 7.402, 16.318], [1.426, 9.282, 12.979], [7.979, 4.438, 16.087], [3.686, 2.751, 18.228], [10.331, 7.531, 12.521], [8.829, 10.196, 19.162]]}, "run_times": ["melt and quench of 2 cells with the learned potential PET-MAD, 64 runs (162 atoms): 2,131 to 4,715 s each on 4 vCPUs (AMD EPYC, Intel Xeon).", "r²SCAN relaxation, 127 runs (162 atoms): 116 to 2,075 s each on 16 vCPUs (AMD EPYC, Intel Xeon).", "HSE06 single point, 3 runs (162 atoms): 518 to 958 s each on 16 vCPUs (AMD EPYC)."]}